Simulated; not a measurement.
{"formula": "C12H5Cl2N5O7", "space_group": "P-1", "property": "electric field gradients and quadrupole couplings", "method": {"name": "r²SCAN+rVV10", "program": "dft", "known_error": "In our tests on 74 crystals, 83 quadrupole couplings of various elements lay typically 10% from the measured ones, and within 25% four times in five, though small ones can be far off."}, "notes": ["The gradients are for atoms at rest. Vzz is the tensor's principal value of largest size. A coupling is the size of eQVzz/h, for the isotope's tabulated quadrupole moment Q (Stone, IAEA, INDC(NDS)-0833, 2021). A site's number counts its element's sites in the structure's order.", "Our tests had no ²H, and no ¹⁴N in a molecule. Where water or a CH₃, NH₃ or NH₄ group turns, a measured coupling is an average, and can be far smaller.", "The remaining notes are on the crystal's structure and ground state.", "In a crystal of molecules, the gap in r²SCAN+rVV10 was typically 35 to 45% narrower than by G₀W₀ in our tests."], "caution": "Some of these results are doubtful; see the notes after them.", "structure": {"cell": {"a": 8.087, "b": 8.271, "c": 12.363, "alpha": 93.66, "beta": 101.22, "gamma": 120.32}, "sites": [["C", "2i", 0.1049, 0.2367, 0.0921], ["C", "2i", 0.1378, 0.3063, 0.9944], ["C", "2i", 0.2055, 0.1519, 0.1383], ["C", "2i", 0.23, 0.7946, 0.5798], ["C", "2i", 0.2341, 0.6956, 0.4864], ["C", "2i", 0.2418, 0.9676, 0.5772], ["C", "2i", 0.2392, 0.7685, 0.3888], ["C", "2i", 0.2519, 0.0379, 0.4785], ["C", "2i", 0.2447, 0.9391, 0.3787], ["C", "2i", 0.2661, 0.2874, 0.9414], ["C", "2i", 0.3421, 0.1402, 0.0917], ["C", "2i", 0.3691, 0.206, 0.9927], ["H", "2i", 0.0026, 0.248, 0.132], ["H", "2i", 0.0615, 0.3735, 0.9574], ["H", "2i", 0.2459, 0.0492, 0.6507], ["H", "2i", 0.2329, 0.5643, 0.4892], ["H", "2i", 0.4225, 0.0778, 0.1302], ["O", "2i", 0.0393, 0.0855, 0.2769], ["O", "2i", 0.1268, 0.6276, 0.201], ["O", "2i", 0.2103, 0.2787, 0.5441], ["O", "2i", 0.3376, 0.7838, 0.9874], ["O", "2i", 0.393, 0.3305, 0.4276], ["O", "2i", 0.3538, 0.6006, 0.3094], ["O", "2i", 0.4708, 0.1365, 0.8442], ["N", "2i", 0.1656, 0.0752, 0.2387], ["N", "2i", 0.2401, 0.6578, 0.2916], ["N", "2i", 0.2871, 0.2302, 0.4835], ["N", "2i", 0.2657, 0.0025, 0.2785], ["N", "2i", 0.4885, 0.8139, 0.0543], ["Cl", "2i", 0.2131, 0.7003, 0.7002], ["Cl", "2i", 0.2989, 0.3723, 0.8197]], "relaxed_in": "r²SCAN+rVV10", "starting_structure": "a measured one from the Crystallography Open Database"}, "values": {"sites": {"C1": {"Vzz_1e21_V_per_m2": 3.71, "asymmetry": 0.25}, "C2": {"Vzz_1e21_V_per_m2": 2.77, "asymmetry": 0.45}, "C3": {"Vzz_1e21_V_per_m2": -2.89, "asymmetry": 0.66}, "C4": {"Vzz_1e21_V_per_m2": -3.11, "asymmetry": 0.54}, "C5": {"Vzz_1e21_V_per_m2": 3.05, "asymmetry": 0.37}, "C6": {"Vzz_1e21_V_per_m2": 3.15, "asymmetry": 0.4}, "C7": {"Vzz_1e21_V_per_m2": -2.54, "asymmetry": 0.85}, "C8": {"Vzz_1e21_V_per_m2": -2.3, "asymmetry": 0.91}, "C9": {"Vzz_1e21_V_per_m2": -1.69, "asymmetry": 0.79}, "C10": {"Vzz_1e21_V_per_m2": -3.07, "asymmetry": 0.27}, "C11": {"Vzz_1e21_V_per_m2": 3.43, "asymmetry": 0.38}, "C12": {"Vzz_1e21_V_per_m2": 2.46, "asymmetry": 0.87}, "H1": {"Vzz_1e21_V_per_m2": 2.83, "asymmetry": 0.03, "isotope": "2H", "quadrupole_coupling_size_MHz": 0.196, "highest_NQR_line_MHz": 0.148}, "H2": {"Vzz_1e21_V_per_m2": 2.84, "asymmetry": 0.07, "isotope": "2H", "quadrupole_coupling_size_MHz": 0.196, "highest_NQR_line_MHz": 0.15}, "H3": {"Vzz_1e21_V_per_m2": 2.77, "asymmetry": 0.06, "isotope": "2H", "quadrupole_coupling_size_MHz": 0.191, "highest_NQR_line_MHz": 0.146}, "H4": {"Vzz_1e21_V_per_m2": 2.7, "asymmetry": 0.07, "isotope": "2H", "quadrupole_coupling_size_MHz": 0.186, "highest_NQR_line_MHz": 0.143}, "H5": {"Vzz_1e21_V_per_m2": 2.78, "asymmetry": 0.05, "isotope": "2H", "quadrupole_coupling_size_MHz": 0.192, "highest_NQR_line_MHz": 0.147}, "O1": {"Vzz_1e21_V_per_m2": -20.9, "asymmetry": 0.99, "isotope": "17O", "quadrupole_coupling_size_MHz": 12.9, "highest_NQR_line_MHz": 3.43}, "O2": {"Vzz_1e21_V_per_m2": -22.3, "asymmetry": 0.62, "isotope": "17O", "quadrupole_coupling_size_MHz": 13.8, "highest_NQR_line_MHz": 3.9}, "O3": {"Vzz_1e21_V_per_m2": -22.0, "asymmetry": 0.66, "isotope": "17O", "quadrupole_coupling_size_MHz": 13.6, "highest_NQR_line_MHz": 3.8}, "O4": {"Vzz_1e21_V_per_m2": -22.3, "asymmetry": 0.66, "isotope": "17O", "quadrupole_coupling_size_MHz": 13.8, "highest_NQR_line_MHz": 3.87}, "O5": {"Vzz_1e21_V_per_m2": -22.6, "asymmetry": 0.59, "isotope": "17O", "quadrupole_coupling_size_MHz": 14.0, "highest_NQR_line_MHz": 3.95}, "O6": {"Vzz_1e21_V_per_m2": -22.5, "asymmetry": 0.57, "isotope": "17O", "quadrupole_coupling_size_MHz": 14.0, "highest_NQR_line_MHz": 3.96}, "O7": {"Vzz_1e21_V_per_m2": -22.8, "asymmetry": 0.57, "isotope": "17O", "quadrupole_coupling_size_MHz": 14.1, "highest_NQR_line_MHz": 4.01}, "N1": {"Vzz_1e21_V_per_m2": 2.49, "asymmetry": 0.19, "isotope": "14N", "quadrupole_coupling_size_MHz": 1.23, "highest_NQR_line_MHz": 0.981}, "N2": {"Vzz_1e21_V_per_m2": -1.8, "asymmetry": 0.36, "isotope": "14N", "quadrupole_coupling_size_MHz": 0.892, "highest_NQR_line_MHz": 0.748}, "N3": {"Vzz_1e21_V_per_m2": -1.75, "asymmetry": 0.36, "isotope": "14N", "quadrupole_coupling_size_MHz": 0.864, "highest_NQR_line_MHz": 0.727}, "N4": {"Vzz_1e21_V_per_m2": 8.03, "asymmetry": 0.99, "isotope": "14N", "quadrupole_coupling_size_MHz": 3.97, "highest_NQR_line_MHz": 3.96}, "N5": {"Vzz_1e21_V_per_m2": -2.0, "asymmetry": 0.29, "isotope": "14N", "quadrupole_coupling_size_MHz": 0.987, "highest_NQR_line_MHz": 0.812}, "Cl1": {"Vzz_1e21_V_per_m2": 36.5, "asymmetry": 0.18, "Vzz_axis": "towards a neighbouring C", "isotope": "35Cl", "quadrupole_coupling_size_MHz": 72.1, "highest_NQR_line_MHz": 36.2}, "Cl2": {"Vzz_1e21_V_per_m2": 37.7, "asymmetry": 0.24, "Vzz_axis": "towards a neighbouring C", "isotope": "35Cl", "quadrupole_coupling_size_MHz": 74.5, "highest_NQR_line_MHz": 37.6}}}, "ground_state": {"method": "r²SCAN+rVV10", "program": "dft", "energy_above_hull_meV_per_atom": 626, "magnetic_order": "none"}, "notes_on_the_results": {"notes": ["By Löwdin's projections, Cl1's p orbital along the axis of Vzz holds 1.25 electrons, and the two across it 1.93 each on average; Cl2's p orbital along the axis of Vzz holds 1.23 electrons, and the two across it 1.92 each on average. These counts move charge from anions to cations, so they compare only between sites with like neighbours, and to about 0.03 electron. In our tests such counts followed large changes of a gradient, but not always those of about 10%.", "Where the asymmetry is near 1, Vzz's sign and axis say little."]}, "run_times": {"this_property": ["r²SCAN+rVV10 single point with electric field gradients (62 atoms, 75 k-points): 21 s on 16 vCPUs (AMD EPYC).", "r²SCAN+rVV10 single point (62 atoms, 75 k-points): 75 s on 16 vCPUs (Intel Xeon).", "Together these used 26 vCPU-minutes."]}}